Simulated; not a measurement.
{"formula": "CaYAgTe2S", "space_group": "Cmcm", "property": "spin–orbit splittings at the band edges", "method": {"name": "r²SCAN with spin–orbit coupling", "program": "dft", "known_error": "In our tests on 11 semiconductors with no atom heavier than tellurium, r²SCAN's split-off energies were typically 5% under the measured ones (in Carrier and Wei, arXiv:cond-mat/0403409), while its gaps are usually too narrow, and its spin splittings have had only one test against measurement (Sakano et al., arXiv:1205.3005)."}, "notes": ["The bands, and so the gap, were made self-consistent with spin–orbit coupling, with no atom moved.", "The crystal has an inversion, which with time reversal keeps every level twofold, so no band's spins are split.", "Coordinates of k are in the reciprocal axes of the conventional cell.", "The remaining notes are on the crystal's structure and ground state.", "r²SCAN+rVV10 puts Cu's and Ag's filled d levels too high, so such a compound's gap is typically 0.6 to 1.1 eV too narrow, and can close.", "With spin–orbit coupling a gap in r²SCAN+rVV10 is usually too narrow, so it needn't be nearer the real one than the gap without."], "values": {"r²SCAN_gap_without_the_coupling_eV": 1.13, "r²SCAN_gap_with_the_coupling_eV": 0.97, "valence_top_at": "Γ", "conduction_bottom_at": "zone-boundary point k = (0, 1, 0)", "valence_spin_splitting_meV": 0, "valence_spin_splitting_coefficient_α_eV_Å": 0, "conduction_spin_splitting_meV": 0, "conduction_spin_splitting_coefficient_α_eV_Å": 0}, "structure": {"cell": {"a": 4.258, "b": 14.173, "c": 10.429}, "sites": [["Ag", "4c", 0, 0.4839, 0.25], ["Ca", "4c", 0, 0.7264, 0.25], ["Y", "4a", 0, 0, 0], ["Te", "8f", 0, 0.3492, 0.0592], ["S", "4c", 0, 0.0843, 0.25]], "relaxed_in": "r²SCAN+rVV10", "starting_structure": "a calculated one from the Open Quantum Materials Database"}, "ground_state": {"method": "r²SCAN+rVV10", "program": "dft", "energy_above_hull_meV_per_atom": 92, "magnetic_order": "none"}, "notes_on_the_results": {"notes": ["Without the coupling, neither edge is a threefold level that lies clear of the other bands, so no split-off energy is given."]}, "run_times": {"this_property": ["r²SCAN single point, 2 runs (12 atoms): 17 s (48 k-points) and 31 s (144 k-points) on 4 vCPUs (Intel Xeon).", "r²SCAN single point with band energies, 2 runs (12 atoms, 48 k-points): 21 s (bands at 13 k-points) and 38 s (bands at 52 k-points) on 4 vCPUs (Intel Xeon).", "r²SCAN+SOC single point with band energies (12 atoms, 48 k-points, with a search for the band edges over many further k-points): 30 s on 16 vCPUs (Intel Xeon).", "Together these used 15 vCPU-minutes."]}}